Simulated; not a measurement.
{"formula": "BiZrSbO6", "space_group": "P-31c", "property": "electric field gradients and quadrupole couplings", "method": {"name": "r²SCAN", "program": "dft", "known_error": "In our tests on 74 crystals, 83 quadrupole couplings of various elements lay typically 10% from the measured ones, and within 25% four times in five, though small ones can be far off."}, "notes": ["The gradients are for atoms at rest. Vzz is the tensor's principal value of largest size. A coupling is the size of eQVzz/h, for the isotope's tabulated quadrupole moment Q (Stone, IAEA, INDC(NDS)-0833, 2021, and for Bi arXiv:2503.19488). The gradients are calculated with harder PAW data than usual, which can change the gradients at elements other than Bi by about a tenth.", "Spin–orbit coupling is left out, which can move the gradients at and beside Bi and Sb. In our tests it moved some heavy elements' by next to nothing, and Bi's in Bi₂Se₃ by over half.", "The remaining notes are on the crystal's structure and ground state.", "With spin–orbit coupling a gap in r²SCAN is usually too narrow, so it needn't be nearer the real one than the gap without."], "structure": {"cell": {"a": 5.432, "c": 9.808}, "sites": [["Bi", "2b", 0, 0, 0], ["Zr", "2c", "1/3", "2/3", 0.25], ["Sb", "2d", "2/3", "1/3", 0.25], ["O", "12i", 0.0157, 0.3717, 0.6389]], "relaxed_in": "r²SCAN", "starting_structure": "a calculated one from the Alexandria database"}, "values": {"sites": {"Bi": {"Vzz_1e21_V_per_m2": -3.66, "asymmetry": 0.0, "Vzz_axis": "along c", "isotope": "209Bi", "quadrupole_coupling_size_MHz": 37.3, "highest_NQR_line_MHz": 6.22}, "Zr": {"Vzz_1e21_V_per_m2": 8.12, "asymmetry": 0.0, "isotope": "91Zr", "quadrupole_coupling_size_MHz": 34.5, "highest_NQR_line_MHz": 10.4}, "Sb": {"Vzz_1e21_V_per_m2": 3.22, "asymmetry": 0.0, "isotope": "121Sb", "quadrupole_coupling_size_MHz": 42.3, "highest_NQR_line_MHz": 12.7}, "O": {"Vzz_1e21_V_per_m2": 7.71, "asymmetry": 0.56, "isotope": "17O", "quadrupole_coupling_size_MHz": 4.77, "highest_NQR_line_MHz": 1.36}}}, "ground_state": {"method": "r²SCAN", "program": "dft", "energy_above_hull_meV_per_atom": 89, "magnetic_order": "none"}, "notes_on_the_results": {"notes": ["By Löwdin's projections, Bi's p orbital along the axis of Vzz holds 0.49 electrons, and the two across it 0.47 each on average. These counts move charge from anions to cations, so they compare only between sites with like neighbours, and to about 0.03 electron. In our tests an imbalance of under 0.2 electron followed the gradient poorly.", "The remaining notes are on the crystal's structure and ground state.", "Without spin–orbit coupling, a wide gap in r²SCAN of an oxide of Bi is typically within about 10% of the measured edge of absorption."]}, "run_times": {"this_property": ["r²SCAN single point with electric field gradients (18 atoms, 196 k-points, 800 eV cutoff): 36 s on 4 vCPUs (AMD EPYC).", "r²SCAN single point (18 atoms, 196 k-points): 21 s on 4 vCPUs (AMD EPYC).", "Together these used 3.8 vCPU-minutes."]}}